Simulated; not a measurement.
{"title": "Diffusion of Zn through hexagonal NbN, by Nb vacancies", "series": ["Guests in hexagonal NbN, on the Nb site", "Zn in conducting nitrides, on a metal's site"], "method": "Plane-wave PAW DFT in our DFT code, in a neutral periodic cell of the ideal crystal, of fixed size, at 0 K, with no zero-point energy or spin–orbit coupling. The learned potential PET-OMat-S 1.0 proposed starting structures, and gives none of the values. r²SCAN relaxed them with quicker settings: a 2×2×2 k-mesh, a smearing of 0.2 eV, coarser grids, larger cores for a host's late metals, and plane waves that fade out around 390 eV. r²SCAN's energies are single points at those structures, on a 6×6×6 mesh (interpolated from a coarser one) with that cutoff at 510 eV and a search for lower electronic and magnetic states, and are extrapolated from a smearing of 0.1 eV to none. PBEsol, RPBE and optB86b-vdW gave single points on the coarse mesh, with spin only where r²SCAN has moments and with those structures stretched to each one's own lattice, and take r²SCAN's correction for the mesh.", "search": "The potential found 10 forms and tried 45 paths between them. r²SCAN then made 15 relaxations, screened the saddles that could matter by single points, and made 11 climbing-image elastic bands, from bent starts. No saddle's vibrations were calculated. The search allows one vacancy, within 5.2 Å of the guest, and at most one host atom on a wrong site, so it leaves out clusters of vacancies. This is diffusion through the perfect lattice, while in a real film grain boundaries are often much faster.", "definitions": "The migration barrier is the highest saddle of the lowest path found on which the guest can travel without end, over the defect's lowest form. The pair has to travel as a whole, so the vacancy must also get round the guest, or leave it and come back. A binding energy is positive where the two attract. The activation energies are the highest saddle over the lone guest on its site, with and without the cost of making the vacancy, and hold at low temperature while few guests are paired. But where a vacancy costs less than the binding energy, most guests on these sites are paired in equilibrium, so the one with equilibrium vacancies counts from the pair, and equals the migration barrier. Clusters aren't allowed for. A guest that prefers another sort of site has to pay that difference too. A removed host atom goes to a reservoir at either of two limits. Each is where the host meets that pure element (body-centred cubic Nb; N₂ gas) or, if that comes first, where the other element's vacancies cost nothing. Each method has its own limits, which are named as in r²SCAN. These are outer bounds, which ignore antisites, the host's other compounds and any that the guest would form. A relaxation volume is by how much the defect would swell the crystal at a fixed shape (which the bulk modulus also assumes), and directions are on the conventional cell's three axes.", "known_errors": "Against measurements, the main method's activation energies with equilibrium vacancies, taken at a pure element's chemical potential or midway between the two and not at these records' narrower limits, were 51% off on average (2.25 eV, and at worst 101% too high, for Mo in MoSi₂) for 10 cases in TiC, ZrC, NbC, NiAl, MoSi₂, TiSi₂, CoSi₂ and TiN, and 9 were too high. That misses our mark for the values. The other functionals erred alike. The cell's size and the search's limits explain a part. The rest, which wasn't tested, is probably that real samples are off stoichiometry, and diffuse by clusters of defects or along boundaries. So diffusion in a real film may be many decades faster. The barrier wasn't checked apart from the other terms. In tests, a final mesh 1.6 times as dense moved 9 barriers by 0.01 eV on average (0.4% of their size, and 0.03 eV at most), and 21 vacancies' formation energies by 0.03 eV on average (1.4% of their size, and 0.13 eV at most). Cells of twice the size moved 14 barriers by 0.09 eV on average (3.0% of their size, and 0.39 eV at most), and 12 vacancies' formation energies by 0.07 eV on average (2.3% of their size, and 0.29 eV at most). VASP in our DFT code's place moved 7 barriers by 0.01 eV on average (0.3% of their size, and 0.02 eV at most), and 4 vacancies' formation energies by 0.01 eV on average (0.3% of their size, and 0.02 eV at most). The search can miss a lower path or form. Of 53 routes that a test searched again, twice as hard and with other potentials, 4 ended with a saddle or a resting form over 0.1 eV lower, and 2 with one that much higher, by up to 23% of the barrier. Binding energies are less sure in proportion. The denser mesh moved 7 of them by 0.03 eV on average (9% of their size, and 0.06 eV at most), and the larger cells moved 10 by 0.04 eV (10%, and 0.14 eV at most).", "host": {"name": "hexagonal NbN", "structure": "WC type", "space_group": "P-6m2 (187)", "r²SCAN lattice constants, Å": [2.953, 2.953, 2.876], "r²SCAN bulk modulus, GPa": 332, "supercell": "128 sites, at least 11.5 Å from their images", "formation energy, eV per atom": {"r²SCAN": -1.33, "PBEsol": -1.33, "RPBE": -0.95, "optB86b-vdW": -1.34}, "r²SCAN mean Bader charges, e": {"Nb": 1.59, "N": -1.59}, "r²SCAN chemical potentials, in eV from the pure elements'": {"Nb-rich": {"Nb": 0.0, "N": -2.66}, "N-rich": {"Nb": -2.66, "N": 0.0}}}, "values": {"migration barrier, eV": {"r²SCAN": 2.39, "PBEsol": 2.52, "RPBE": 2.28, "optB86b-vdW": 2.47}, "vacancy's formation energy, eV": {"against pure Nb": {"r²SCAN": 3.69, "PBEsol": 3.69, "RPBE": 3.07, "optB86b-vdW": 3.71}, "Nb-rich": {"r²SCAN": 3.69, "PBEsol": 3.69, "RPBE": 3.07, "optB86b-vdW": 3.71}, "N-rich": {"r²SCAN": 1.03, "PBEsol": 1.03, "RPBE": 1.17, "optB86b-vdW": 1.04}}, "activation energy with equilibrium vacancies, eV": {"Nb-rich": {"r²SCAN": 5.45, "PBEsol": 5.69, "RPBE": 4.8, "optB86b-vdW": 5.65}, "N-rich": {"r²SCAN": 2.79, "PBEsol": 3.03, "RPBE": 2.89, "optB86b-vdW": 2.98}}, "binding energy of the lowest pair, eV": {"r²SCAN": 0.63, "PBEsol": 0.52, "RPBE": 0.55, "optB86b-vdW": 0.53}, "activation energy at a fixed concentration of vacancies, eV": {"r²SCAN": 1.76, "PBEsol": 2.01, "RPBE": 1.73, "optB86b-vdW": 1.93}, "r²SCAN binding energy of a pair 5.11 Å apart, partly with the quicker settings, eV": 0.03, "the path's highest hop that moves the guest": {"in which": "the guest moves 2.86 Å", "its top over the lowest pair, eV": {"r²SCAN": 0.84, "PBEsol": 0.85, "RPBE": 0.79, "optB86b-vdW": 0.83}}, "directions": "That barrier is for travel within the (0 0 1) plane or any equivalent. A vacancy that goes further than 5.2 Å from the guest wasn't tried, and might open more directions at that barrier.", "migration barrier in all three dimensions (an upper bound), eV": {"r²SCAN": 3.75, "PBEsol": 3.65, "RPBE": 3.44, "optB86b-vdW": 3.6}, "agreement": "r²SCAN, PBEsol, RPBE and optB86b-vdW put the migration barrier from 2.28 to 2.52 eV, a spread of 10% of r²SCAN's value."}, "rates": {"about": "Each is log₁₀ of a rate in s⁻¹, as ν exp(−E/kT) with that functional's energy. ν is 4 THz, the frequency in a sine-shaped well of the limiting hop's r²SCAN height, length and mass. That leaves out the entropy and the number of equivalent hops, which can add two or more decades, and an error of 0.1 eV is 0.75 decades at 400 °C.", "one pair's passages over the highest saddle": {"100 °C": {"r²SCAN": -19.6, "PBEsol": -21.5, "RPBE": -18.2, "optB86b-vdW": -20.7}, "400 °C": {"r²SCAN": -5.3, "PBEsol": -6.3, "RPBE": -4.5, "optB86b-vdW": -5.9}, "800 °C": {"r²SCAN": 1.4, "PBEsol": 0.7, "RPBE": 1.9, "optB86b-vdW": 1.0}}}, "the lowest form, in r²SCAN": {"form": "The guest is on a site of Nb, 0.09 Å from its centre. Empty site: Nb (2.9 Å from the guest).", "guest's nearest atoms' distances, Å": {"N": [2.21, 2.21, 2.32, 2.32, 2.35, 2.35], "Nb": [2.76, 2.83, 2.83]}, "guest's Bader charge, e": 0.97, "guest's Bader volume, Å³": 10.0, "guest's moment, μB": 0.05, "relaxation volume, Å³": -5.8, "atoms around the guest (x y z from it, Å)": "N 1.38 -0.84 -1.51; N 1.38 -0.84 1.51; N -1.59 -0.81 -1.48; N -1.59 -0.81 1.49; N -0.03 1.84 1.46; N -0.03 1.84 -1.46; Nb 1.42 -2.37 0.00; Nb -0.05 0.07 -2.83; Nb -0.05 0.07 2.83; Nb -1.52 -2.48 0.00; Nb 1.45 2.62 0.00; Nb -3.00 0.06 0.00; Nb -1.50 2.63 0.00"}, "the highest saddle, in r²SCAN": {"on a hop in which": "an atom of Nb moves 2.76 Å", "that atom's nearest atoms' distances, Å": {"N": [1.95, 1.95, 2.49, 2.49, 2.49, 2.49], "Nb": [2.51]}, "guest's nearest atoms' distances, Å": {"N": [2.23, 2.23, 2.23, 2.23, 2.41, 2.41], "Nb": [2.79, 2.79, 2.85, 2.85]}, "guest's Bader charge, e": 0.96, "guest's Bader volume, Å³": 10.0, "guest's moment, μB": -0.03, "relaxation volume, Å³": -2.9, "atoms around the guest (x y z from it, Å)": "N -1.35 -1.00 1.47; N 0.19 1.67 1.47; N -1.35 -1.00 -1.47; N 0.19 1.67 -1.47; N 1.60 -0.92 -1.55; N 1.60 -0.92 1.55; Nb -1.30 2.47 0.00; Nb -2.79 -0.11 0.00; Nb 0.16 -0.10 -2.85; Nb 0.16 -0.10 2.85; Nb -1.28 -2.67 0.00; Nb 1.67 2.45 0.00; Nb 2.61 -1.51 0.00"}, "path": {"about": "Energies here are r²SCAN's with the quicker settings, over form A, which is the lowest with the final ones. These hops can be repeated without end, and each round advances the guest by 2.56 Å along [1 -1 0] on average.", "forms": {"A": {"energy, eV": 0.0, "form": "The guest is on a site of Nb, 0.09 Å from its centre. Empty site: Nb (2.9 Å from the guest)."}, "B": {"energy, eV": 2.09, "form": "The guest is on a site of Nb, 0.5 Å from its centre. Empty or shared sites: Nb (3.4 Å from the guest), Nb (3.4 Å from the guest). An atom of Nb (2.5 Å from the guest) lies off the sites, 2.05 Å from an atom of N."}}, "hops": [{"from": "A", "to": "B", "in which": "an atom of Nb moves 1.57 Å", "top, eV": 2.21}, {"from": "B", "to": "A", "in which": "an atom of Nb moves 1.57 Å", "top, eV": 2.21}, {"from": "A", "to": "A", "in which": "an atom of Nb moves 2.76 Å", "top, eV": 2.36}, {"from": "A", "to": "A", "in which": "the guest moves 2.86 Å", "top, eV": 0.82}]}, "run_times": ["r²SCAN relaxation of the perfect supercell, in our DFT code (128 atoms): 78 s on 16 vCPUs (AMD EPYC).", "r²SCAN single points at the full cutoff, on the fine mesh with a search for lower electronic states, and on the coarse mesh, in our DFT code, 2 runs (127 to 128 atoms): 542 to 914 s each on 16 vCPUs (AMD EPYC).", "single points in PBEsol, RPBE, optB86b-vdW, in our DFT code, 2 runs (127 to 128 atoms): 111 to 141 s each on 8 vCPUs (AMD EPYC).", "relaxations of a reference crystal or molecule in each functional, in our DFT code, 8 runs (1 to 2 atoms): 7 to 19 s each on 8 vCPUs (AMD EPYC).", "a search for forms and paths with the learned potential PET-OMat-S 1.0, which only proposes structures (127 atoms): 696 s on 8 vCPUs (AMD EPYC).", "a stretch of the search for the lowest path, which is many r²SCAN relaxations and elastic bands, in our DFT code (127 atoms): 314 s on one H100.", "r²SCAN single points at the full cutoff, on the fine mesh with a search for lower electronic states, and on the coarse mesh, in our DFT code, 6 runs (127 to 128 atoms): 66 to 125 s each on one H100.", "single points in PBEsol, RPBE, optB86b-vdW, in our DFT code, 2 runs (127 to 128 atoms): 27 to 115 s each on one H100.", "a search for single sites' forms with the learned potential PET-OMat-S 1.0, which only proposes structures, 2 runs (127 to 128 atoms): 72 to 329 s each on 4 vCPUs (AMD EPYC).", "r²SCAN relaxations of one site, in our DFT code, 2 runs (127 to 128 atoms): 106 to 109 s each on 8 vCPUs (AMD EPYC, Intel Xeon 6975P-C)."]}